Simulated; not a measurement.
{"material": "Ti₃Pt₅ on 4H-SiC(0001)", "family": "contacts to silicon carbide", "design": {"semiconductor": "4H-SiC", "face": "(0001)", "contact": "Ti3Pt5"}, "name": "Ti₃Pt₅ on 4H-SiC(0001)", "semiconductor": "4H-SiC", "semiconductor_face": "(0001)", "contact": "Ti3Pt5", "contact_structure": "relaxed from COD 1522192", "contact_space_group": "Ibam", "spin": "none, so any magnetic order is left out", "terminating_element": null, "segregated_element": null, "method": "Periodic cells of alternating semiconductor and contact, each with two interfaces and its own orientation of the contact, which takes the strain. The learned potential PET-MAD chose each cell's endings and arrangement. Our DFT code then relaxed all but the semiconductor's middle in r²SCAN (PAW, 480 eV). A barrier joins r²SCAN's Fermi level to the bulk's HSE06 band edges through the electrostatic potential in that middle, with spin–orbit coupling in the valence edge. It is the named face's, and the interface energy is the mean of that face's and the opposite one's. The interface energy is against the bulk semiconductor and the strained contact, whose strain energy is the learned potential's, at the chemical potentials given, which are in the middle of any range that is left free, and against the pure element for any added atoms. That with no reservoir has each cell at the potentials that favour it least, of those that the two crystals allow. A relaxation has settled once its forces are under 0.12 eV/Å and the next step promises under 0.03 eV, or once they are under 0.35 eV/Å and two steps have gained under 0.03 eV.", "check_against_measurements": {"summary": "This method failed its comparison with measurements on such contacts. Against 8 published barriers of cleanly laid or reacted contacts on bare 6H-SiC, it was 0.39 eV off (root mean square), and 0.18 eV too high on average. Seven more, on oxygen-covered 3C-SiC, were 0.71 eV too low. Over all 15, the difference between two contacts was 0.51 eV off, which is worse than the 0.41 eV of predicting none, and had the right sign in only 12 of 23 pairs that differ by 0.2 eV or more. Most compounds, and interface energies, are unchecked. The calculated gaps are 0.11 to 0.14 eV under the measured ones in Hara's thesis (Kyoto University). So these values are this method's, and aren't known to be a real contact's.", "properties": {}}, "notes": ["with one cell, the barrier is that of the arrangement found, and another search could give a different one", "on this polar face the barrier is rough, as the potential's slope in the semiconductor's middle is followed in a straight line to the face", "every interface is clean and at 0 K; the search lets the outer 3 to 4 Å of each crystal mix, which for a reactive metal can take up most or all of the contact, as that may be only 11 Å thick", "the search is short and can miss the lowest arrangement, and the barriers have no image lowering or band bending", "the k-mesh is shifted to leave out the zone's centre, so states at a band's very edge aren't sampled; a negative barrier means that the Fermi level lies in the band, and its size is rough", "VASP supplied the band edges' small steps from the k-mesh to the true extrema, and the spin–orbit shift", "the search could add or remove outer atoms, so the element that meets the contact needn't be the one that usually ends this face"], "electron_barrier_eV": 1.47, "hole_barrier_eV": 1.67, "hse06_band_gap_eV": 3.14, "interface_energy_J_per_m2": 1.63, "interface_energy_with_no_reservoir_J_per_m2": 2.16, "values_are": "means over the cells", "cells_without_a_result": 0, "barrier_standard_error_eV": 0.27, "barrier_standard_error_is": "from the 0.27 eV by which such a contact's cells usually scatter", "chemical_potentials_against_the_elements_eV": {"Si": -0.36, "C": -0.36, "Ti": -1.37, "Pt": -0.82}, "cells": [{"contact_face": "(031)", "contact_strains_percent": [2.5, -2.2], "area_angstrom2": 73.7, "formula": "C72Pt42Si81Ti24", "electron_barrier_eV": 1.47, "hole_barrier_eV": 1.67, "interface_energy_J_per_m2": 1.63, "rough_electron_barrier_at_the_opposite_face_eV": 1.38, "k_mesh": [6, 2, 1], "largest_force_eV_per_angstrom": 0.116, "relaxation_settled": true, "thickest_mixed_layer_angstrom": 0.1, "contact_atoms": 66, "contact_atoms_over_3.6_angstrom_from_the_semiconductors": 43, "structure_from_the_learned_potential": {"lattice_angstrom": [[0.0, 5.327, 0.0], [-13.841, -2.664, 0.0], [-0.8, -1.514, 36.359]], "species": ["Pt", "Pt", "Ti", "Pt", "Ti", "Pt", "Ti", "Ti", "Pt", "Pt", "Pt", "Pt", "Pt", "Pt", "Ti", "Si", "Si", "Si", "Si", "Si", "Si", "Si", "Si", "C", "C", "C", "C", "C", "C", "C", "C", "C", "Si", "Si", "Si", "Si", "Si", "Si", "Si", "Si", "Si", "C", "C", "C", "C", "C", "C", "C", "C", "C", "Si", "Si", "Si", "Si", "Si", "Si", "Si", "Si", "Si", "C", "C", "C", "C", "C", "C", "C", "C", "C", "Si", "Si", "Si", "Si", "Si", "Si", "Si", "Si", "Si", "C", "C", "C", "C", "C", "C", "C", "C", "C", "Si", "Si", "Si", "Si", "Si", "Si", "Si", "Si", "Si", "C", "C", "C", "C", "C", "C", "C", "C", "C", "Si", "Si", "Si", "Si", "Si", "Si", "Si", "Si", "Si", "C", "C", "C", "C", "C", "C", "C", "C", "C", "Si", "Si", "Si", "Si", "Si", "Si", "Si", "Si", "Si", "C", "C", "C", "C", "C", "C", "C", "C", "C", "Si", "Si", "Si", "Si", "Si", "Si", "Si", "Si", "Si", "C", "C", "C", "C", "C", "C", "C", "C", "C", "Si", "Si", "Si", "Si", "Si", "Si", "Si", "Si", "Si", "Pt", "Pt", "Si", "Ti", "Pt", "Ti", "Pt", "Pt", "Pt", "Ti", "Pt", "Ti", "Pt", "Pt", "Pt", "Ti", "Ti", "Pt", "Pt", "Ti", "Pt", "Pt", "Ti", "Pt", "Ti", "Pt", "Pt", "Ti", "Pt", "Ti", "Pt", "Pt", "Ti", "Pt", "Pt", "Ti", "Pt", "Pt", "Ti", "Pt", "Ti", "Pt", "Pt", "Ti", "Pt", "Ti", "Pt", "Pt", "Ti", "Pt", "Pt", "Ti"], "cartesian_positions_angstrom": [[-6.347, 3.988, -13.671], [-4.026, 2.339, -13.441], [-6.374, 1.308, -13.248], [-8.726, 2.352, -13.23], [-8.943, -0.494, -12.834], [-11.448, -0.892, -12.616], [-13.704, 0.458, -12.231], [-1.964, 0.833, -11.888], [-10.784, 1.644, -11.419], [-2.693, 3.598, -11.376], [-4.61, 0.38, -11.334], [-13.346, -2.312, -11.132], [-6.623, 3.595, -11.101], [-7.92, 0.99, -10.927], [-10.885, -0.857, -10.112], [-1.074, 4.227, -9.848], [-3.414, 1.858, -9.843], [-4.65, 3.975, -9.791], [-5.967, 1.76, -9.787], [-12.276, 1.457, -9.65], [-9.372, 2.274, -9.655], [-13.56, -0.561, -9.628], [-8.177, -0.924, -9.616], [-1.486, 4.424, -7.957], [-4.616, 4.394, -7.933], [-3.079, 1.743, -7.952], [-10.773, -0.866, -7.862], [-6.151, 1.748, -7.896], [-9.257, 1.825, -7.821], [-12.294, 1.791, -7.807], [-13.829, -0.865, -7.812], [-7.732, -0.882, -7.806], [-1.533, 0.876, -7.314], [-3.054, 3.53, -7.313], [-12.276, -1.753, -7.232], [-10.762, 0.878, -7.222], [-4.614, 0.851, -7.286], [-7.71, 0.907, -7.25], [-6.169, 3.536, -7.262], [-13.829, 0.902, -7.182], [-9.28, -1.741, -7.166], [-1.542, 0.878, -5.394], [-12.303, -1.773, -5.336], [-13.843, 0.893, -5.319], [-9.235, -1.768, -5.3], [-10.763, 0.893, -5.329], [-6.15, 3.547, -5.365], [-7.69, 0.897, -5.353], [-3.065, 3.544, -5.398], [-4.611, 0.874, -5.381], [-13.847, -0.896, -4.725], [-10.772, -0.88, -4.706], [-12.299, 1.782, -4.711], [-7.687, -0.883, -4.72], [-9.228, 1.778, -4.71], [-4.608, 4.429, -4.739], [-6.149, 1.772, -4.73], [-1.544, 4.44, -4.727], [-3.073, 1.768, -4.745], [-13.841, -0.888, -2.836], [-10.765, -0.888, -2.836], [-12.303, 1.776, -2.836], [-7.69, -0.888, -2.836], [-9.227, 1.776, -2.836], [-4.614, 4.44, -2.836], [-6.152, 1.776, -2.836], [-1.538, 4.44, -2.836], [-3.076, 1.776, -2.836], [-12.303, 0.0, -2.205], [-9.227, 0.0, -2.205], [-10.765, 2.664, -2.205], [-6.152, 0.0, -2.205], [-7.69, 2.664, -2.205], [-3.076, 0.0, -2.205], [-4.614, 2.664, -2.205], [0.0, 0.0, -2.205], [-1.538, 2.664, -2.205], [-12.303, 0.0, -0.312], [-9.227, 0.0, -0.312], [-10.765, 2.664, -0.312], [-6.152, 0.0, -0.312], [-7.69, 2.664, -0.312], [-3.076, 0.0, -0.312], [-4.614, 2.664, -0.312], [0.0, 0.0, -0.312], [-1.538, 2.664, -0.312], [-13.841, -0.888, 0.312], [-10.765, -0.888, 0.312], [-12.303, 1.776, 0.312], [-7.69, -0.888, 0.312], [-9.227, 1.776, 0.312], [-4.614, 4.44, 0.312], [-6.152, 1.776, 0.312], [-1.538, 4.44, 0.312], [-3.076, 1.776, 0.312], [-13.841, -0.888, 2.199], [-10.765, -0.888, 2.199], [-12.303, 1.776, 2.199], [-7.69, -0.888, 2.199], [-9.227, 1.776, 2.199], [-4.614, 4.44, 2.199], [-6.152, 1.776, 2.199], [-1.538, 4.44, 2.199], [-3.076, 1.776, 2.199], [-1.538, 0.888, 2.83], [-12.303, -1.776, 2.83], [-13.841, 0.888, 2.83], [-9.227, -1.776, 2.83], [-10.765, 0.888, 2.83], [-6.152, 3.552, 2.83], [-7.69, 0.888, 2.83], [-3.076, 3.552, 2.83], [-4.614, 0.888, 2.83], [-1.55, 0.891, 4.723], [-12.303, -1.767, 4.708], [-13.851, 0.898, 4.714], [-9.216, -1.779, 4.726], [-10.754, 0.893, 4.716], [-6.143, 3.547, 4.744], [-7.678, 0.88, 4.737], [-3.085, 3.548, 4.738], [-4.617, 0.886, 4.744], [-13.85, -0.88, 5.315], [-10.757, -0.885, 5.322], [-12.301, 1.78, 5.31], [-7.679, -0.898, 5.368], [-9.209, 1.773, 5.353], [-4.612, 4.443, 5.382], [-6.15, 1.774, 5.384], [-1.556, 4.445, 5.346], [-3.085, 1.772, 5.372], [-12.301, 1.78, 7.178], [-10.758, -0.885, 7.198], [-0.012, 1.787, 7.182], [-9.201, 1.768, 7.252], [-7.678, -0.905, 7.268], [-1.562, 4.452, 7.242], [-6.15, 1.775, 7.292], [-4.61, 4.449, 7.297], [-3.086, 1.776, 7.284], [-12.312, -0.001, 7.784], [-0.001, 0.011, 7.781], [-10.757, 2.663, 7.798], [-9.217, -0.02, 7.863], [-1.536, 2.673, 7.853], [-6.159, -0.003, 7.929], [-7.674, 2.662, 7.949], [-3.083, 0.014, 7.948], [-4.62, 2.674, 7.933], [-12.332, -0.005, 9.653], [-13.836, -2.649, 9.639], [-10.763, 2.661, 9.666], [-9.232, -0.05, 9.751], [-6.175, -0.009, 9.822], [-1.519, 2.687, 9.741], [-4.617, 2.696, 9.829], [-7.675, 2.648, 9.918], [-3.074, 0.054, 9.955], [-12.318, 1.783, 10.248], [-10.808, -0.902, 10.308], [-9.267, 1.738, 10.346], [-13.842, -0.924, 10.341], [-1.468, 4.465, 10.379], [-7.71, -0.878, 10.564], [-3.055, 1.909, 10.507], [-4.664, -0.867, 10.55], [-6.1, 1.733, 10.54], [-11.574, -0.59, 12.491], [-11.856, 2.07, 12.51], [-9.594, 1.047, 12.567], [-0.351, 3.437, 12.59], [-0.467, 0.902, 12.711], [-2.923, -0.196, 12.562], [-5.338, 1.082, 12.748], [-2.863, 2.446, 12.841], [-7.681, -0.426, 12.957], [-5.354, 3.563, 13.375], [-7.803, 2.274, 13.772], [-9.852, -1.312, 14.047], [-12.991, -0.033, 14.842], [-10.488, 1.497, 14.815], [-1.446, 4.28, 14.698], [-12.844, 2.71, 14.793], [-1.601, 1.526, 15.258], [-4.02, -0.068, 15.076], [-3.952, 2.609, 15.447], [-6.322, 0.966, 15.467], [-6.516, 3.678, 15.916], [-8.779, -0.152, 16.226], [-8.85, 2.574, 16.381], [-11.266, -1.558, 16.55], [-11.639, 1.071, 17.17], [-0.113, 5.313, 17.071], [-0.217, 2.65, 17.361], [-2.518, 4.186, 17.258], [-2.733, 1.506, 17.814], [-5.099, 2.58, 17.83], [-5.049, -0.102, 17.858], [-7.419, 1.44, 18.108], [-7.683, -1.162, 18.607], [-9.993, 2.583, 18.781], [-10.139, -0.088, 18.984], [-12.457, -1.708, 19.066], [-12.755, 0.881, 19.703], [-1.211, 5.228, 19.583], [-1.296, 2.544, 19.778], [-3.602, 3.633, 19.762], [-3.917, 0.98, 20.287], [-6.158, 2.641, 20.241], [-6.283, -0.037, 20.568], [-8.584, 1.422, 20.682], [-8.808, -1.216, 21.194], [-11.254, -0.225, 21.561], [-11.139, 2.45, 21.299], [-13.633, -1.207, 21.589], [-0.025, 4.106, 22.28], [-2.377, 2.433, 22.309], [-2.379, -0.23, 22.072], [-4.712, 3.565, 22.302]]}, "structure_relaxed_in_r2scan": {"lattice_angstrom": [[0.0, 5.327, 0.0], [-13.841, -2.664, 0.0], [-0.74, -1.496, 36.308]], "species": ["Pt", "Pt", "Ti", "Pt", "Ti", "Pt", "Ti", "Ti", "Pt", "Pt", "Pt", "Pt", "Pt", "Pt", "Ti", "Si", "Si", "Si", "Si", "Si", "Si", "Si", "Si", "C", "C", "C", "C", "C", "C", "C", "C", "C", "Si", "Si", "Si", "Si", "Si", "Si", "Si", "Si", "Si", "C", "C", "C", "C", "C", "C", "C", "C", "C", "Si", "Si", "Si", "Si", "Si", "Si", "Si", "Si", "Si", "C", "C", "C", "C", "C", "C", "C", "C", "C", "Si", "Si", "Si", "Si", "Si", "Si", "Si", "Si", "Si", "C", "C", "C", "C", "C", "C", "C", "C", "C", "Si", "Si", "Si", "Si", "Si", "Si", "Si", "Si", "Si", "C", "C", "C", "C", "C", "C", "C", "C", "C", "Si", "Si", "Si", "Si", "Si", "Si", "Si", "Si", "Si", "C", "C", "C", "C", "C", "C", "C", "C", "C", "Si", "Si", "Si", "Si", "Si", "Si", "Si", "Si", "Si", "C", "C", "C", "C", "C", "C", "C", "C", "C", "Si", "Si", "Si", "Si", "Si", "Si", "Si", "Si", "Si", "C", "C", "C", "C", "C", "C", "C", "C", "C", "Si", "Si", "Si", "Si", "Si", "Si", "Si", "Si", "Si", "Pt", "Pt", "Si", "Ti", "Pt", "Ti", "Pt", "Pt", "Pt", "Ti", "Pt", "Ti", "Pt", "Pt", "Pt", "Ti", "Ti", "Pt", "Pt", "Ti", "Pt", "Pt", "Ti", "Pt", "Ti", "Pt", "Pt", "Ti", "Pt", "Ti", "Pt", "Pt", "Ti", "Pt", "Pt", "Ti", "Pt", "Pt", "Ti", "Pt", "Ti", "Pt", "Pt", "Ti", "Pt", "Ti", "Pt", "Pt", "Ti", "Pt", "Pt", "Ti"], "cartesian_positions_angstrom": [[-6.4, 4.009, -13.622], [-4.047, 2.373, -13.435], [-6.374, 1.283, -13.316], [-8.722, 2.336, -13.206], [-8.974, -0.506, -12.833], [-11.507, -0.804, -12.6], [-13.81, 0.507, -12.218], [-2.002, 0.87, -11.81], [-10.748, 1.682, -11.364], [-2.748, 3.643, -11.385], [-4.691, 0.424, -11.358], [-13.387, -2.301, -11.183], [-6.61, 3.532, -11.09], [-7.828, 0.958, -10.948], [-10.889, -0.882, -10.134], [-1.125, 4.289, -9.85], [-3.408, 1.84, -9.838], [-4.651, 4.011, -9.792], [-5.919, 1.772, -9.727], [-12.306, 1.472, -9.68], [-9.286, 2.235, -9.666], [-13.557, -0.564, -9.641], [-8.112, -0.929, -9.604], [-1.487, 4.426, -7.955], [-4.613, 4.399, -7.927], [-3.087, 1.747, -7.94], [-10.768, -0.87, -7.887], [-6.148, 1.749, -7.863], [-9.249, 1.821, -7.829], [-12.305, 1.786, -7.831], [-13.837, -0.858, -7.825], [-7.719, -0.888, -7.794], [-1.535, 0.881, -7.316], [-3.055, 3.53, -7.305], [-12.279, -1.751, -7.25], [-10.769, 0.878, -7.24], [-4.609, 0.856, -7.264], [-7.706, 0.903, -7.242], [-6.158, 3.536, -7.244], [-13.831, 0.902, -7.186], [-9.277, -1.746, -7.174], [-1.54, 0.879, -5.39], [-12.301, -1.774, -5.345], [-13.841, 0.894, -5.32], [-9.235, -1.769, -5.304], [-10.764, 0.891, -5.338], [-6.148, 3.548, -5.352], [-7.691, 0.896, -5.346], [-3.063, 3.545, -5.388], [-4.609, 0.872, -5.365], [-13.843, -0.895, -4.73], [-10.772, -0.881, -4.711], [-12.297, 1.783, -4.717], [-7.69, -0.883, -4.719], [-9.23, 1.778, -4.714], [-4.606, 4.43, -4.734], [-6.149, 1.771, -4.728], [-1.54, 4.442, -4.728], [-3.07, 1.767, -4.744], [-13.841, -0.888, -2.836], [-10.765, -0.888, -2.836], [-12.303, 1.776, -2.836], [-7.69, -0.888, -2.836], [-9.227, 1.776, -2.836], [-4.614, 4.44, -2.836], [-6.152, 1.776, -2.836], [-1.538, 4.44, -2.836], [-3.076, 1.776, -2.836], [-12.303, 0.0, -2.205], [-9.227, 0.0, -2.205], [-10.765, 2.664, -2.205], [-6.152, 0.0, -2.205], [-7.69, 2.664, -2.205], [-3.076, 0.0, -2.205], [-4.614, 2.664, -2.205], [0.0, 0.0, -2.205], [-1.538, 2.664, -2.205], [-12.303, 0.0, -0.312], [-9.227, 0.0, -0.312], [-10.765, 2.664, -0.312], [-6.152, 0.0, -0.312], [-7.69, 2.664, -0.312], [-3.076, 0.0, -0.312], [-4.614, 2.664, -0.312], [0.0, 0.0, -0.312], [-1.538, 2.664, -0.312], [-13.841, -0.888, 0.312], [-10.765, -0.888, 0.312], [-12.303, 1.776, 0.312], [-7.69, -0.888, 0.312], [-9.227, 1.776, 0.312], [-4.614, 4.44, 0.312], [-6.152, 1.776, 0.312], [-1.538, 4.44, 0.312], [-3.076, 1.776, 0.312], [-13.841, -0.888, 2.199], [-10.765, -0.888, 2.199], [-12.303, 1.776, 2.199], [-7.69, -0.888, 2.199], [-9.227, 1.776, 2.199], [-4.614, 4.44, 2.199], [-6.152, 1.776, 2.199], [-1.538, 4.44, 2.199], [-3.076, 1.776, 2.199], [-1.538, 0.888, 2.83], [-12.303, -1.776, 2.83], [-13.841, 0.888, 2.83], [-9.227, -1.776, 2.83], [-10.765, 0.888, 2.83], [-6.152, 3.552, 2.83], [-7.69, 0.888, 2.83], [-3.076, 3.552, 2.83], [-4.614, 0.888, 2.83], [-1.552, 0.888, 4.72], [-12.306, -1.771, 4.708], [-13.854, 0.895, 4.714], [-9.221, -1.78, 4.722], [-10.758, 0.89, 4.713], [-6.146, 3.547, 4.74], [-7.682, 0.88, 4.732], [-3.087, 3.545, 4.734], [-4.619, 0.884, 4.74], [-13.852, -0.884, 5.316], [-10.762, -0.887, 5.324], [-12.303, 1.776, 5.314], [-7.684, -0.898, 5.365], [-9.213, 1.772, 5.35], [-4.614, 4.44, 5.382], [-6.153, 1.773, 5.379], [-1.56, 4.442, 5.345], [-3.087, 1.77, 5.371], [-12.304, 1.772, 7.182], [-10.768, -0.889, 7.197], [-0.017, 1.78, 7.182], [-9.21, 1.765, 7.243], [-7.684, -0.905, 7.259], [-1.567, 4.446, 7.236], [-6.153, 1.773, 7.28], [-4.612, 4.445, 7.293], [-3.088, 1.774, 7.284], [-12.32, -0.01, 7.795], [-0.009, 0.001, 7.78], [-10.76, 2.66, 7.804], [-9.226, -0.022, 7.861], [-1.537, 2.672, 7.855], [-6.163, -0.004, 7.922], [-7.678, 2.658, 7.94], [-3.085, 0.009, 7.951], [-4.626, 2.672, 7.931], [-12.348, -0.013, 9.678], [-13.843, -2.664, 9.631], [-10.764, 2.661, 9.676], [-9.244, -0.044, 9.742], [-6.178, -0.014, 9.811], [-1.529, 2.685, 9.74], [-4.625, 2.686, 9.825], [-7.676, 2.643, 9.902], [-3.076, 0.04, 9.962], [-12.325, 1.78, 10.241], [-10.808, -0.901, 10.33], [-9.262, 1.739, 10.345], [-13.867, -0.941, 10.339], [-1.468, 4.459, 10.408], [-7.715, -0.881, 10.529], [-3.063, 1.899, 10.512], [-4.674, -0.881, 10.554], [-6.105, 1.724, 10.546], [-11.535, -0.53, 12.531], [-11.806, 2.142, 12.482], [-9.532, 1.118, 12.574], [-0.239, 3.422, 12.655], [-0.492, 0.874, 12.643], [-2.962, -0.146, 12.585], [-5.319, 1.133, 12.785], [-2.813, 2.512, 12.835], [-7.628, -0.387, 12.882], [-5.354, 3.606, 13.376], [-7.781, 2.329, 13.833], [-9.759, -1.186, 14.098], [-12.915, -0.031, 14.906], [-10.465, 1.564, 14.784], [-1.412, 4.274, 14.694], [-12.808, 2.74, 14.739], [-1.609, 1.536, 15.243], [-4.024, -0.124, 15.071], [-4.021, 2.544, 15.427], [-6.363, 0.934, 15.503], [-6.568, 3.681, 15.941], [-8.893, -0.157, 16.363], [-8.876, 2.546, 16.406], [-11.314, -1.592, 16.61], [-11.622, 1.045, 17.153], [-0.102, 5.264, 17.039], [-0.232, 2.604, 17.351], [-2.531, 4.176, 17.23], [-2.745, 1.486, 17.758], [-5.098, 2.575, 17.831], [-5.047, -0.111, 17.798], [-7.427, 1.405, 18.138], [-7.678, -1.202, 18.612], [-9.979, 2.578, 18.788], [-10.155, -0.091, 19.014], [-12.473, -1.712, 19.061], [-12.751, 0.925, 19.64], [-1.23, 5.259, 19.573], [-1.28, 2.568, 19.727], [-3.594, 3.649, 19.749], [-3.855, 0.975, 20.229], [-6.129, 2.616, 20.222], [-6.234, -0.046, 20.524], [-8.554, 1.432, 20.677], [-8.79, -1.225, 21.152], [-11.23, -0.175, 21.547], [-11.18, 2.466, 21.294], [-13.588, -1.118, 21.555], [-0.004, 4.184, 22.21], [-2.363, 2.378, 22.23], [-2.409, -0.284, 22.048], [-4.68, 3.561, 22.295]]}}], "notes_on_the_results": {"notes": ["the search could add or remove atoms at the chemical potentials given, as if from a reservoir, and the interface energy includes what that gained; had the two crystals been their only source, with pure elements left over, the same cells would give 2.16 J/m², or less if those elements reacted in turn"]}, "run_times": ["structure search with the learned potential PET-MAD (219 atoms): 1,383 s on 16 vCPUs (AMD EPYC).", "r²SCAN relaxation in our DFT code (219 atoms): 989 s on 16 vCPUs (AMD EPYC).", "r²SCAN single point in our DFT code (219 atoms): 1,087 s on 16 vCPUs (AMD EPYC)."]}